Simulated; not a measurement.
{"material": "Cr(110) on Nb₂C(01−12) (anti-CdI₂ structure)", "family": "metal films on conducting carbides and nitrides", "design": {"metal": "Cr(110)", "substrate": "Nb2C(01-12)"}, "interface": "Cr(110) on Nb₂C(01−12) (anti-CdI₂ structure)", "metal_structure": "bcc", "model": "A clean film on a clean face, at 0 K. It is strained to a common cell with at least six of its atoms to a layer, and never to a smaller one or a multiple of that, even where the two lattices match, so it usually meets the face at many different sites. The work of adhesion is the work to part them, or twice the metal's surface energy if that is less. The contact angle follows from it by the Young–Dupré equation.", "method": "r²SCAN+rVV10 with PAW at 450 eV, in our DFT code. The learned potential PET-MAD searched for the face's reconstruction and the film's placing, and DFT relaxed the lowest that it found, with the ceramic's lower half held and the film's outer layers rigid. There is no dipole correction. Each material's crystal and surface energy, and an insulator's band edges, were calculated once beforehand, and aren't among this design's timed runs.", "check_against_measurements": {"summary": "The work of adhesion was compared with published wetting, mostly read at second hand (Samsonov 1980, Xiao 1996, Nicholas 1998, Frage 2002, and others). Nearly all is of liquid drops, whose works were divided by 0.78, the median ratio of the liquids' measured tensions to the calculated surface energies. Only six pairs on these crystals were scored, too few for a verdict. Changes between Ag, Cu, Co and Ni on TiN were 0.89 J/m² off, against 1.68 for predicting none. The one change of substrate was 2.7 J/m² off, against a single doubtful angle for Co on ZrN, so the least change is supported only for a change of metal. On TiN and TiC, Ag, Cu, Co and Sn came out 0.5 to 1.2 J/m² too high. Pairs that reacted in the laboratory or were disputed were left out, though some are allowed here, such as Co on TiC. The angle was not scored, and the height is unchecked. Those six are all on the rock salt structure. Two that were found later, Cu on Mo₂C and Ag on Ti₂SnC, were missed by 0.1 and 0.2 J/m². The second was calculated to wet fully, so its value is just twice silver's surface energy. The other structures are unchecked, as are films of Sb, Bi and compounds.", "properties": {"work of adhesion": {"bar": "missed, with an error in a change of 1.30 J/m² where at most 0.45 was allowed, on 4 independent changes where 8 were needed", "least_change_taken_as_resolved": "1.5 J/m²"}}}, "known_limit": "The work to part is the strained film's, while the metal's surface energy is the unstrained one. The contact angle, the cap on the work of adhesion and any interface energy therefore mix the two, and may be biased where the strain changes the film's area by over 5%, as it does in this cell. The size of that bias wasn't calculated.", "warnings": ["This method makes chromium far too magnetic, with 2.4 to 2.8 μB inside test films and a lattice constant of 2.945 Å in our DFT code, and 2.7 μB and 2.950 Å for the crystal in VASP, against a measured 0.62 μB and 2.884 Å (as quoted by Harris-Lee et al. 2021, arXiv:2103.02532). Held nonmagnetic, in cells of other strains, its surface energy was a quarter higher, and its work to part about 0.1 J/m² higher on three oxides and 1.0 higher on one nitride. So its values needn't be real chromium's.", "The pair was screened for reactions by a potential with no spin, which can miss this metal's."], "caution": "Some of these results are doubtful; see the notes after them.", "work_of_adhesion_J_per_m2": 3.7, "work_to_part_J_per_m2": 3.7, "work_to_part_before_sides_relax_J_per_m2": 4.07, "work_to_part_by_PET_MAD_J_per_m2": 4.04, "given_back_as_sides_relax_J_per_m2": {"film": 0.22, "ceramic": 0.14}, "contact_angle_degrees": 80, "metal_surface_energy_J_per_m2": 3.13, "ceramic_surface_energy_mean_of_both_faces_J_per_m2": 2.98, "first_layer_above_highest_ceramic_atom_angstrom": 1.95, "first_layer_to_nearest_ceramic_atom": {"Cr–Nb": {"least_angstrom": 2.44, "mean_angstrom": 2.71, "film_atoms": 12, "film_atoms_near_the_least": 8, "near_means_within_angstrom": 0.35}, "Cr–C": {"least_angstrom": 2.15, "mean_angstrom": 3.03, "film_atoms": 12, "film_atoms_near_the_least": 3, "near_means_within_angstrom": 0.35}}, "in_the_top_angstrom_of_a_cell_of_the_bare_face": "2 Nb and 1 C", "area_angstrom2": 69.0, "film_principal_strains": [-0.0114, -0.0521], "angle_as_laid_between_film_shortest_in_plane_bond_and_face_shortest_repeat_degrees": 30.4, "k_mesh": [4, 3, 1], "crystals": ["Nb₂C is indexed in P-3m1, with a = 3.127 Å, c = 4.972 Å, as DFT relaxed it. It started from the Materials Project's entry mp-2318, which PET-MAD relaxed first."], "structure_relaxed_by_PET_MAD": {"cell_angstrom": [[3.127, 7.352, 0.0], [-9.381, 0.0, 0.0], [0.0, 0.0, 26.728]], "elements": ["Nb", "Nb", "Nb", "C", "C", "C", "Nb", "Nb", "Nb", "Nb", "Nb", "Nb", "C", "C", "C", "Nb", "Nb", "Nb", "Nb", "Nb", "Nb", "C", "C", "C", "Nb", "Nb", "Nb", "Nb", "Nb", "Nb", "C", "C", "C", "Nb", "Nb", "Nb", "Nb", "Nb", "Nb", "C", "C", "C", "Nb", "Nb", "Nb", "Cr", "Cr", "Cr", "Cr", "Cr", "Cr", "Cr", "Cr", "Cr", "Cr", "Cr", "Cr", "Cr", "Cr", "Cr", "Cr", "Cr", "Cr", "Cr", "Cr", "Cr", "Cr", "Cr", "Cr", "Cr", "Cr", "Cr", "Cr", "Cr", "Cr", "Cr", "Cr", "Cr", "Cr", "Cr", "Cr", "Cr", "Cr", "Cr", "Cr", "Cr", "Cr", "Cr", "Cr", "Cr", "Cr", "Cr", "Cr"], "positions_angstrom": [[-4.689, 5.429, 5.5], [-1.562, 5.429, 5.5], [1.565, 5.429, 5.5], [-6.252, 3.944, 5.636], [-3.125, 3.944, 5.636], [0.002, 3.944, 5.636], [-4.688, 2.507, 6.082], [-1.561, 2.507, 6.082], [-7.815, 2.507, 6.082], [-6.253, 0.142, 7.195], [-3.126, 0.142, 7.195], [0.0, 0.142, 7.195], [-4.69, 5.982, 7.532], [-1.563, 5.982, 7.532], [1.564, 5.982, 7.532], [-6.254, 4.488, 7.851], [-3.127, 4.488, 7.851], [0.0, 4.488, 7.851], [-4.69, 2.136, 9.018], [-1.563, 2.136, 9.018], [-7.817, 2.136, 9.018], [-6.254, 0.628, 9.327], [-3.127, 0.628, 9.327], [-0.0, 0.628, 9.327], [-4.686, 6.46, 9.652], [-1.559, 6.472, 9.638], [1.564, 6.467, 9.646], [-6.252, 4.139, 10.959], [-3.148, 4.161, 10.982], [-0.004, 4.127, 10.8], [-4.687, 2.598, 11.116], [-1.57, 2.602, 11.102], [-7.827, 2.591, 11.084], [-6.253, 1.097, 11.466], [-3.131, 1.092, 11.487], [0.001, 1.076, 11.469], [-4.705, 6.185, 12.834], [-1.581, 6.133, 12.718], [1.502, 6.176, 12.728], [-6.266, 4.705, 13.427], [-3.147, 4.695, 13.428], [-0.008, 4.656, 12.932], [-4.738, 3.045, 13.234], [-1.502, 3.087, 13.174], [-7.826, 3.108, 13.151], [-0.465, 7.2, 14.992], [0.765, 11.053, 15.308], [-3.162, 8.477, 14.933], [-4.689, 4.858, 15.115], [-5.9, 9.708, 15.249], [-7.142, 5.936, 15.098], [1.552, 8.403, 15.041], [-0.004, 4.812, 14.996], [-0.975, 9.516, 15.401], [-2.698, 6.12, 15.103], [-3.522, 10.866, 15.296], [-5.276, 7.411, 15.122], [0.27, 9.03, 17.148], [-1.308, 5.448, 17.11], [-2.364, 10.297, 17.172], [-3.928, 6.671, 17.107], [-4.974, 11.55, 17.133], [-6.533, 7.835, 17.139], [0.765, 6.618, 17.086], [2.299, 10.321, 17.125], [-1.863, 7.808, 17.147], [-0.299, 11.567, 17.186], [-4.454, 9.09, 17.153], [-6.015, 5.45, 17.165], [-0.545, 7.248, 19.146], [1.018, 10.924, 19.146], [-3.151, 8.474, 19.146], [-4.714, 4.798, 19.146], [-5.757, 9.699, 19.146], [-7.32, 6.023, 19.146], [1.54, 8.474, 19.146], [-0.024, 4.798, 19.146], [-1.066, 9.699, 19.146], [-2.63, 6.023, 19.146], [-3.672, 10.924, 19.146], [-5.235, 7.248, 19.146], [0.237, 9.086, 21.228], [-1.327, 5.41, 21.228], [-2.369, 10.312, 21.228], [-3.933, 6.636, 21.228], [-4.975, 11.537, 21.228], [-6.538, 7.861, 21.228], [0.758, 6.636, 21.228], [2.321, 10.312, 21.228], [-1.848, 7.861, 21.228], [-0.284, 11.537, 21.228], [-4.454, 9.086, 21.228], [-6.017, 5.41, 21.228]]}, "structure_relaxed_by_DFT": {"cell_angstrom": [[3.127, 7.352, 0.0], [-9.381, 0.0, 0.0], [0.0, 0.0, 26.728]], "elements": ["Nb", "Nb", "Nb", "C", "C", "C", "Nb", "Nb", "Nb", "Nb", "Nb", "Nb", "C", "C", "C", "Nb", "Nb", "Nb", "Nb", "Nb", "Nb", "C", "C", "C", "Nb", "Nb", "Nb", "Nb", "Nb", "Nb", "C", "C", "C", "Nb", "Nb", "Nb", "Nb", "Nb", "Nb", "C", "C", "C", "Nb", "Nb", "Nb", "Cr", "Cr", "Cr", "Cr", "Cr", "Cr", "Cr", "Cr", "Cr", "Cr", "Cr", "Cr", "Cr", "Cr", "Cr", "Cr", "Cr", "Cr", "Cr", "Cr", "Cr", "Cr", "Cr", "Cr", "Cr", "Cr", "Cr", "Cr", "Cr", "Cr", "Cr", "Cr", "Cr", "Cr", "Cr", "Cr", "Cr", "Cr", "Cr", "Cr", "Cr", "Cr", "Cr", "Cr", "Cr", "Cr", "Cr", "Cr"], "positions_angstrom": [[-4.689, 5.429, 5.5], [-1.562, 5.429, 5.5], [1.565, 5.429, 5.5], [-6.252, 3.944, 5.636], [-3.125, 3.944, 5.636], [0.002, 3.944, 5.636], [-4.688, 2.507, 6.082], [-1.561, 2.507, 6.082], [-7.815, 2.507, 6.082], [-6.253, 0.142, 7.195], [-3.126, 0.142, 7.195], [0.0, 0.142, 7.195], [-4.69, 5.982, 7.532], [-1.563, 5.982, 7.532], [1.564, 5.982, 7.532], [-6.254, 4.488, 7.851], [-3.127, 4.488, 7.851], [0.0, 4.488, 7.851], [-4.69, 2.136, 9.018], [-1.563, 2.136, 9.018], [-7.817, 2.136, 9.018], [-6.254, 0.628, 9.327], [-3.127, 0.628, 9.327], [0.0, 0.628, 9.327], [-4.689, 6.475, 9.653], [-1.562, 6.477, 9.635], [1.564, 6.476, 9.646], [-6.238, 4.138, 10.878], [-3.144, 4.15, 10.873], [0.0, 4.142, 10.77], [-4.687, 2.619, 11.1], [-1.567, 2.643, 11.077], [-7.818, 2.625, 11.071], [-6.252, 1.121, 11.459], [-3.124, 1.114, 11.473], [0.001, 1.112, 11.47], [-4.693, 6.173, 12.762], [-1.575, 6.156, 12.661], [1.519, 6.182, 12.643], [-6.264, 4.709, 13.256], [-3.124, 4.716, 13.233], [-0.004, 4.691, 12.89], [-4.703, 3.135, 13.195], [-1.513, 3.154, 13.121], [-7.82, 3.167, 13.126], [-0.528, 7.338, 15.018], [0.859, 11.085, 15.372], [-3.152, 8.569, 14.927], [-4.732, 4.906, 15.318], [-5.856, 9.795, 15.326], [-7.22, 6.033, 15.174], [1.528, 8.533, 15.11], [-0.025, 4.873, 15.029], [-1.058, 9.728, 15.493], [-2.697, 6.129, 15.15], [-3.585, 10.986, 15.356], [-5.268, 7.418, 15.172], [0.238, 9.144, 17.367], [-1.331, 5.529, 17.304], [-2.386, 10.384, 17.391], [-3.943, 6.76, 17.307], [-4.986, 11.636, 17.341], [-6.56, 7.936, 17.328], [0.748, 6.705, 17.266], [2.296, 10.418, 17.335], [-1.868, 7.907, 17.332], [-0.3, 11.657, 17.401], [-4.468, 9.174, 17.341], [-6.018, 5.519, 17.361], [-0.558, 7.34, 19.452], [1.006, 11.016, 19.452], [-3.163, 8.565, 19.452], [-4.727, 4.889, 19.452], [-5.769, 9.79, 19.452], [-7.333, 6.114, 19.452], [1.527, 8.565, 19.452], [-0.036, 4.889, 19.452], [-1.079, 9.79, 19.452], [-2.642, 6.114, 19.452], [-3.684, 11.016, 19.452], [-5.248, 7.34, 19.452], [0.224, 9.178, 21.534], [-1.339, 5.502, 21.534], [-2.382, 10.403, 21.534], [-3.945, 6.727, 21.534], [-4.987, 11.628, 21.534], [-6.551, 7.952, 21.534], [0.745, 6.727, 21.534], [2.309, 10.403, 21.534], [-1.86, 7.952, 21.534], [-0.297, 11.628, 21.534], [-4.466, 9.178, 21.534], [-6.03, 5.502, 21.534]]}, "notes_on_the_results": {"warnings": ["Some of the ceramic's atoms have moments in the joined cell, so its bare slab was relaxed with spin too, from those moments. That lowered it by 0.03 J/m², with moments that ended at up to 0.16 μB. The work to part allows for this, though only roughly, since the two cells' moments needn't be arranged alike. The ceramic's surface energy doesn't."]}, "run_times": ["search of a film's placings with PET-MAD (93 atoms): 71 s on 16 vCPUs (AMD EPYC).", "r²SCAN+rVV10 relaxation of a slab in our DFT code, 6 runs (45 to 93 atoms): 41 to 1,990 s each on 16 vCPUs (AMD EPYC)."]}